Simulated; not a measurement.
{"formula": "ThIBr", "space_group": "P2_1/m", "property": "Bader charges", "method": {"name": "r²SCAN+rVV10, with Bader's analysis of the density", "program": "our DFT code", "known_error": "In our tests on over 100 crystals, our DFT code's and VASP's mean charges of an element differed by 0.01 e in the median, and by about 0.3 e at most, in perchlorates, where our DFT code's match a calculation with all the electrons."}, "notes": ["A Bader charge is not an oxidation state: in a salt it's usually smaller, and in an alloy it also counts how the atoms share the space.", "Our own script averages the atoms' charges, and gives any maximum of the density on a bond between two like atoms of a non-metal or metalloid to those atoms.", "Electrons between the atoms, as in an electride, count as an atom's unless the density has a maximum there.", "The values leave out spin–orbit coupling."], "structure": {"cell": {"a": 6.554, "b": 3.803, "c": 7.948, "beta": 91.69}, "sites": [["Th", "2e", 0.2438, 0.25, 0.5013], ["I", "2e", 0.5958, 0.25, 0.7924], ["Br", "2e", 0.9074, 0.25, 0.2306]], "relaxed_in": "r²SCAN+rVV10", "starting_structure": "a calculated one from the Alexandria database"}, "values": {"mean_charges_e": {"Th": 1.34, "I": -0.63, "Br": -0.71}, "mean_basin_volumes_Å3": {"Th": 26.6, "I": 39.3, "Br": 33.1}}, "ground_state": {"method": "r²SCAN+rVV10", "program": "our DFT code", "energy_above_hull_meV_per_atom": 16, "magnetic_order": "none"}, "run_times": {"this_property": ["Our DFT code, r²SCAN+rVV10 single point with Bader charges (6 atoms, 448 k-points): 12 s on 16 vCPUs (Intel Xeon)."]}}